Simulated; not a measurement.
{"fragment": "CCN", "formula": "C2N", "face": "RhAl(110)", "about": "Part of a survey of atoms and small clusters of C, B, Si and P, some with N or O, which a precursor or co-reactant might leave in the thermal atomic layer deposition of RhAl on itself. The slab was cut from the crystal at rev-vdW-DF2's lattice (a = 2.990 Å), and is 6.4 Å thick, with its lowest 50% of atoms held and Al and Rh outermost. In rev-vdW-DF2 it had the lowest surface energy of 8 endings of 5 low-index faces that aren't polar, each in its smallest cell, at chemical potentials midway between those of the film's equilibria with its two neighbouring solids. In rev-vdW-DF2's tests of this slab with Cl, CO and an adatom, a finer k-mesh than the energies' moved an energy of adsorption by up to 0.04 eV (2.3%), a wider cell (where the site was the same) by 0.009 eV (0.5%), and more held layers by 0.06 eV (3.7%), where the percentages are of those energies' mean size.", "method": "Plane-wave PAW DFT. rev-vdW-DF2 made the structures and vibrations, from starts that learned potentials proposed, and r²SCAN+rVV10, optB88-vdW and RPBE are single points on those structures. optB88-vdW is close kin to rev-vdW-DF2, so their agreement shows little, and RPBE has no dispersion, so it binds large fragments too weakly. A star marks what is adsorbed. Each fragment is alone in its cell on a clean face, where a film that grows is crowded and rough. Energies are electronic, with no zero-point energy unless they say so. The slab is Al32Rh32, with its lowest 32 atoms held, in a cell of 1.01 nm² by 22.5 Å, with a dipole correction. Its k-mesh is 2×2 shifted for structures and 3×3 for energies, which are extrapolated from a Gaussian smearing of 0.2 eV. Each energy had a search for lower electronic states. rev-vdW-DF2's also tested for a magnet, and the other methods have spin only where it found one. Free molecules and solids were relaxed in rev-vdW-DF2 too, in cells and meshes of their own, and each method has one cutoff for them and the slab. Atoms count as bonded within 1.22 times the sum of their covalent radii plus 0.1 Å, and hollows of different stacking aren't told apart. Wavenumbers are with the slab held still, so by the reduced mass the stretch of a bond to one of its atoms is too low, by up to about half where that atom is much the lighter.", "search": "The learned potential PET-MAD relaxed 112 starts, which were made by docking it at random sites. It then tried 64 changes to the lowest. Another learned potential relaxed 144 more starts. DFT relaxed 5 of the proposed structures.", "known_errors": ["Against 9 binding energies of H, O and small molecules on Ru, Rh and Ir, derived from measurements, the mean absolute error was 0.33 eV (29% of the mean size) in rev-vdW-DF2, 0.49 (43%) in r²SCAN+rVV10, 0.33 (29%) in optB88-vdW and 0.29 (25%) in RPBE. In rev-vdW-DF2, all of them were too strong. RPBE's error is mostly that of NH₃ and two alkanes, which it binds too weakly or not at all. In rev-vdW-DF2, 7 differences between them of over 0.2 eV (0.61 on average) were 25% off, and 100% had the right sign. So rev-vdW-DF2 missed our pass mark (0.2 eV and 25%, with differences under 50% off and 85% right in sign). Trends between faces are barely tested. No measured case had a halogen, a precursor or a large ligand, or was on Mo or a compound.", "No measured case had B, Si, P, a bare cluster or a C–C scission, and the error in an energy of formation grows with each atom.", "A random 75 early fragments were searched again, about three times as hard and from another seed. In rev-vdW-DF2 that found a state over 0.1 eV lower (3% of a mean formation energy) in 6 of them, by at most 0.8 eV. The larger ones among them had had about 50 to 65 starts on PET-MAD, where later ones have 112."], "formation_energy_eV": {"reaction": "2 CH4(g) + NH3(g) → CCN* + 5.5 H2(g)", "rev-vdW-DF2": 4.77, "r²SCAN+rVV10": 5.26, "optB88-vdW": 4.6, "RPBE": 5.34, "range": "0.74 eV, 15% of their mean size (0.66 eV without RPBE)", "signs": "agree"}, "in_rev-vdW-DF2": {"bonded": "C to 2 Al and 2 Rh", "bonds_to_the_slab_Å": {"C1–Al(s)": [1.98, 1.98], "C1–Rh(s)": [2.37, 2.37]}, "own_bonds_Å": {"C1–C2": 1.4, "C2–N3": 1.17}, "bader_charge_e": -1.54, "bader_charges_e": {"C1": -1.24, "C2": 0.81, "N3": -1.11}, "work_function_eV": {"clean": 5.05, "with_it": 6.17}, "d_band_centre_of_the_bonded_atoms_when_clean_eV": -1.61, "largest_move_of_a_slab_atom_Å": 0.2, "wavenumbers_cm-1": "61 64 202 264 419 510 591 1078 2132", "poses_and_their_eV_above_it_on_the_structures_mesh": [["C to 2 Al and 2 Rh", 0.0], ["C to 1 Al and 2 Rh", 0.07], ["C to 1 Al and 2 Rh; C to 1 Al; N to 1 Al", 0.14], ["C to 1 Al and 2 Rh; C to 1 Al and 1 Rh; N to 1 Al and 1 Rh", 0.18], ["C to 1 Al and 2 Rh; C to 2 Al and 1 Rh; N to 1 Al and 1 Rh", 0.35]], "structure_Å": "C1 0.00 0.00 1.03; C2 0.01 0.00 2.43; N3 0.01 0.00 3.60; Al(s) 0.98 1.38 0.00; Al(s) -0.97 -1.38 0.00; Rh(s) 1.68 -1.18 -0.15; Rh(s) -1.67 1.18 -0.15"}, "run_times": ["a search for a fragment's poses with the learned potential PET-MAD (67 atoms): 381 s on 16 vCPUs (Intel Xeon).", "relaxations with a learned potential, and not DFT (67 atoms): 11 s on one shared H100.", "rev-vdW-DF2 relaxation of a slab, 6 runs (64 to 67 atoms): 21 to 141 s each on 16 vCPUs (AMD EPYC, Intel Xeon).", "rev-vdW-DF2 single point on a slab, with a search for lower electronic states, 4 runs (64 to 67 atoms): 12 to 162 s each on 16 vCPUs (AMD EPYC).", "r²SCAN+rVV10 single point on a slab, with a search for lower electronic states, 2 runs (64 to 67 atoms): 55 to 89 s each on 16 vCPUs (AMD EPYC).", "optB88-vdW single point on a slab, with a search for lower electronic states, 2 runs (64 to 67 atoms): 19 to 62 s each on 16 vCPUs (AMD EPYC).", "RPBE single point on a slab, with a search for lower electronic states, 2 runs (64 to 67 atoms): 16 to 56 s each on 16 vCPUs (AMD EPYC).", "rev-vdW-DF2 force constants of an adsorbate by finite differences in the DFT code (67 atoms): 345 s on 16 vCPUs (Intel Xeon)."]}